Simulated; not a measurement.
{"formula": "LaHf2CuP4", "space_group": "Cmcm", "property": "Bader charges", "method": {"name": "r²SCAN, with Bader's analysis of the density", "program": "our DFT code", "known_error": "In our tests on over 100 crystals, our DFT code's and VASP's mean charges of an element differed by 0.01 e in the median, and by about 0.3 e at most, in perchlorates, where our DFT code's match a calculation with all the electrons."}, "notes": ["Sites are numbered by element in the order of the structure's list, and are given only where an element's atoms differ by 0.05 e or more.", "A Bader charge is not an oxidation state: in a salt it's usually smaller, and in an alloy it also counts how the atoms share the space.", "Our own script averages the atoms' charges, and gives any maximum of the density on a bond between two like atoms of a non-metal or metalloid to those atoms.", "Electrons between the atoms, as in an electride, count as an atom's unless the density has a maximum there.", "The values leave out spin–orbit coupling."], "values": {"mean_charges_e": {"La": 1.69, "Hf": 1.94, "Cu": 0.19, "P": -1.44}, "charges_of_unlike_sites_e": {"P1": -1.56, "P2": -1.31, "P3": -1.44}, "mean_basin_volumes_Å3": {"La": 20.9, "Hf": 13.3, "Cu": 12.2, "P": 24.3}}, "structure": {"cell": {"a": 3.82, "b": 12.653, "c": 12.975}, "sites": [["La", "4c", 0, 0.1148, 0.25], ["Hf", "8f", 0, 0.3684, 0.061], ["Cu", "4c", 0, 0.8469, 0.25], ["P", "4a", 0, 0, 0], ["P", "4c", 0, 0.4437, 0.25], ["P", "8f", 0, 0.2669, 0.6136]], "relaxed_in": "r²SCAN", "starting_structure": "a calculated one from the Alexandria database"}, "ground_state": {"method": "r²SCAN", "program": "our DFT code", "energy_above_hull_meV_per_atom": 0, "magnetic_order": "none"}, "run_times": {"this_property": ["Our DFT code, r²SCAN single point with Bader charges (16 atoms, 324 k-points): 17 s on 16 vCPUs (AMD EPYC)."]}}